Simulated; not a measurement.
{"formula": "C14H10Ag2N2O9", "space_group": "C2/c", "property": "Bader charges", "method": {"name": "r²SCAN+rVV10, with Bader's analysis of the density", "program": "our DFT code", "known_error": "In our tests on over 100 crystals, our DFT code's and VASP's mean charges of an element differed by 0.01 e in the median, and by about 0.3 e at most, in perchlorates, where our DFT code's match a calculation with all the electrons."}, "notes": ["Sites are numbered by element in the order of the structure's list, and are given only where an element's atoms differ by 0.05 e or more.", "A Bader charge is not an oxidation state: in a salt it's usually smaller, and in an alloy it also counts how the atoms share the space.", "Our own script averages the atoms' charges, and gives any maximum of the density on a bond between two like atoms of a non-metal or metalloid to those atoms.", "The remaining notes are on the crystal's structure and ground state.", "r²SCAN+rVV10 puts Cu's and Ag's filled d levels too high, so such a compound's gap is typically 0.6 to 1.1 eV too narrow, and can close."], "caution": "The crystal's structure or ground state is in some doubt; see the notes after the results.", "values": {"mean_charges_e": {"Ag": 0.65, "C": 0.27, "O": -0.9, "N": 0.37, "H": 0.22}, "charges_of_unlike_sites_e": {"Ag1": 0.62, "Ag2": 0.68, "C1": 1.71, "C2": -0.01, "C3": -0.01, "C4": 0.0, "C5": 0.0, "C6": 0.22, "C7": 0.01, "O1": -1.23, "O2": -1.22, "O3": -1.24, "O4": -0.5, "O5": -0.48, "H1": 0.64, "H2": 0.1, "H3": 0.12, "H4": 0.12, "H5": 0.13}, "mean_basin_volumes_Å3": {"Ag": 20.3, "C": 9.2, "O": 15.5, "N": 7.1, "H": 4.7}}, "structure": {"cell": {"a": 19.416, "b": 6.661, "c": 11.864, "beta": 104.99}, "sites": [["Ag", "4a", 0, 0, 0], ["Ag", "4e", 0, 0.1268, 0.25], ["C", "8f", 0.0724, 0.3867, 0.4892], ["C", "8f", 0.1098, 0.4248, 0.0398], ["C", "8f", 0.1131, 0.3694, 0.1546], ["C", "8f", 0.1425, 0.1864, 0.1978], ["C", "8f", 0.1394, 0.3007, 0.97], ["C", "8f", 0.1696, 0.0633, 0.125], ["C", "8f", 0.17, 0.1186, 0.0124], ["O", "4e", 0, 0.792, 0.25], ["O", "8f", 0.0494, 0.2759, 0.5594], ["O", "8f", 0.0649, 0.3518, 0.3833], ["O", "8f", 0.1969, 0.1809, 0.7673], ["O", "8f", 0.2236, 0.2375, 0.604], ["N", "8f", 0.199, 0.1318, 0.6686], ["H", "8f", -0.0152, 0.2891, 0.8071], ["H", "8f", 0.0926, 0.4676, 0.2107], ["H", "8f", 0.1463, 0.1424, 0.2869], ["H", "8f", 0.1381, 0.3468, 0.8823], ["H", "8f", 0.194, 0.0214, 0.9601]], "relaxed_in": "r²SCAN+rVV10", "starting_structure": "a measured one from the Crystallography Open Database"}, "ground_state": {"method": "r²SCAN+rVV10", "program": "our DFT code", "energy_above_hull_meV_per_atom": 392, "magnetic_order": "none"}, "notes_on_the_results": {"notes": ["The remaining notes are on the crystal's structure and ground state.", "Its volume ends 8% smaller and its cell's a ends 8% shorter than in the measured structure from which it began. The calculation leaves out thermal and zero-point expansion."]}, "run_times": {"this_property": ["Our DFT code, r²SCAN+rVV10 single point with Bader charges (74 atoms, 72 k-points): 73 s on 16 vCPUs (Intel Xeon)."]}}